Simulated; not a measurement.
{"formula": "AgAlS2", "space_group": "I-42d", "property": "Raman spectrum", "method": {"name": "harmonic modes at Γ, from force constants, Born charges and Raman tensors by perturbation theory in r²SCAN, with Placzek's formula for a powder's areas at 532 nm and 300 K, off resonance", "program": "The DFT code, with our own scripts for the modes, their symmetries and their areas", "known_error": "In our tests on 40 insulators, half of 110 measured Raman lines were met within 1.4%, and nine in ten within 7%; the line of largest area was the one that is measured strongest in 8 of 10 crystals (whose spectra we took from memory), and no efficiency was set against a measured one."}, "notes": ["Strongest means of largest area. Widths aren't calculated, and a narrow line may stand taller.", "Only a few kinds of bond are examined in naming a mode's motion, so it may also stretch others.", "Stability away from Γ wasn't calculated.", "The remaining notes are on the crystal's structure and ground state.", "r²SCAN puts Cu's and Ag's filled d levels too high, so such a compound's gap is typically 0.6 to 1.1 eV too narrow, and can close."], "caution": "Some of these results are doubtful; see the notes after them.", "values": {"lines_allowed_by_symmetry": 13, "strongest_line_cm-1": 293, "strongest_line_percent_of_area": 48, "strongest_line_efficiency_1e-9_per_cm_per_sr": 480, "total_efficiency_1e-9_per_cm_per_sr": 1000, "lines": [{"frequency_cm-1": 37, "symmetry": "E", "area_percent_of_strongest": null, "kinetic_energy_and_motion": "Ag 84%"}, {"frequency_cm-1": 56, "symmetry": "B1", "area_percent_of_strongest": "<1", "kinetic_energy_and_motion": "Ag 96%"}, {"frequency_cm-1": 76, "symmetry": "B2", "area_percent_of_strongest": 36, "kinetic_energy_and_motion": "Ag 42%, S 30%, Al 28%"}, {"frequency_cm-1": 115, "symmetry": "E", "area_percent_of_strongest": 25, "kinetic_energy_and_motion": "Ag 43%, S 33%, Al 24%"}, {"frequency_cm-1": 215, "symmetry": "E", "area_percent_of_strongest": "<1", "kinetic_energy_and_motion": "S 65%, Al 23%"}, {"frequency_cm-1": 218, "symmetry": "E", "area_percent_of_strongest": 35, "kinetic_energy_and_motion": "S 75%, Al 17%"}, {"frequency_cm-1": 226, "symmetry": "B2", "area_percent_of_strongest": 12, "kinetic_energy_and_motion": "S 83%"}, {"frequency_cm-1": 249, "symmetry": "B1", "area_percent_of_strongest": 1, "kinetic_energy_and_motion": "S 71%, Al 26%"}, {"frequency_cm-1": 293, "symmetry": "A1", "area_percent_of_strongest": 100, "kinetic_energy_and_motion": "S 100%"}, {"frequency_cm-1": 415, "symmetry": "B1", "area_percent_of_strongest": "<1", "kinetic_energy_and_motion": "Al 73%, S 27%; stretches Al–S"}, {"frequency_cm-1": 426, "symmetry": "E", "area_percent_of_strongest": "<1", "kinetic_energy_and_motion": "Al 71%, S 29%; stretches Al–S"}, {"frequency_cm-1": 440, "symmetry": "B2", "area_percent_of_strongest": "<1", "kinetic_energy_and_motion": "S 55%, Al 45%; stretches Al–S"}, {"frequency_cm-1": 441, "symmetry": "E", "area_percent_of_strongest": "<1", "kinetic_energy_and_motion": "S 52%, Al 48%; stretches Al–S"}], "optical_modes_by_where_symmetry_allows_them": {"Raman": "A1 + 3B1", "Raman and infrared": "3B2 + 6E", "neither Raman nor infrared": "2A2"}, "mean_electronic_permittivity": 5.26}, "structure": {"cell": {"a": 5.73, "c": 10.345}, "sites": [["Ag", "4a", 0, 0, 0], ["Al", "4b", 0, 0, 0.5], ["S", "8d", 0.2952, 0.25, 0.125]], "relaxed_in": "r²SCAN", "starting_structure": "a calculated one from the Open Quantum Materials Database"}, "ground_state": {"method": "r²SCAN", "program": "dft", "energy_above_hull_meV_per_atom": 0, "magnetic_order": "none"}, "notes_on_the_results": {"notes": ["Its lines under 50 cm⁻¹ aren't counted among the strongest, in the shares or in the efficiencies. They lie close to the laser's own line, and their areas go nearly as the inverse square of an unsure frequency. As calculated, and in percent of the strongest line above 50 cm⁻¹, the area is 3 at 37 cm⁻¹.", "In the vibration at 293 cm⁻¹, with the largest move of an atom taken as 0.1 Å, the first-order changes of length include +0.05 Å for Al–S (2.26 Å long) and −0.07 Å for Ag–S (2.57 Å long).", "With a least direct gap of only 2.52 eV in r²SCAN, the Raman strengths are rough, and in our test a gap of 1.2 eV gave ZnO the wrong strongest line. They grow fast as a gap narrows, so any error in the gap shows in them, and a laser of 2.33 eV that is near the real gap, or above it, gives other strengths, by resonance.", "Polar modes are given at their transverse frequencies, with only the Raman area that is scattered within about 15 cm⁻¹ of those. Their longitudinal and oblique waves scatter at other frequencies, up to 492 cm⁻¹, and are left out of the lines, the total and the shares.", "The remaining notes are on the crystal's structure and ground state.", "The crystal's relaxation began in space group Cc with 8 atoms in the primitive cell, and ended within 0.03 Å of the higher symmetry of space group I-42d."]}, "run_times": {"this_property": ["r²SCAN DFPT Γ-point phonons, permittivity and Born charges with their ground state (8 atoms, 100 k-points, further k-points of its own for the field's response): 36 s on 16 vCPUs (AMD EPYC).", "r²SCAN DFPT Raman tensors and χ⁽²⁾ with their ground state (8 atoms, 4×4×4 k-mesh, 6×6×6 k-mesh for the density and further k-points of its own for the field's response): 3.1 min on 16 vCPUs (AMD EPYC).", "Together these used 59 vCPU-minutes."]}}